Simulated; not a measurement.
{"film": "amorphous In–Ga–Zn oxide (In:Ga:Zn = 2:3:1)", "defect": "an oxygen vacancy", "method": "Plane-wave PAW DFT in VASP 6.6.1, with the potentials In_d, Ga_d_GW, Zn, O and H, at 450 eV, in a periodic amorphous cell of about 72 metal atoms, made self-consistent at the one k-point (¼, ¼, ¼). Each run begins with a rough one in PBEsol, which in a charged cell gives a BRMIX warning, as it starts from neutral atoms. Every run is a single point at a structure that r²SCAN relaxed in our DFT code, in a cell that a learned potential had quenched. A defect's structure is a minimum from a search about one site. It needn't be the lowest there, nor its charge the stable one. The cell has one defect for about 100 O, and a uniform background cancels any charge. Its O are matched to the perfect film's by the least movement, which also names any vacant site, and a distance from the defect is from the nearest of that site and its H. r²SCAN and LAK are meta-GGAs, and HSE06 is a screened hybrid. A hyperfine coupling, as ESR or ENDOR sees it, is between the cell's one unpaired electron and a nucleus, with the atoms at rest, scalar relativity and no spin–orbit coupling. It has an isotropic (Fermi contact) part and a dipolar one, and its principal values include both. The core's polarisation is included for O, and left out for the metals. The nuclear g-factors are 5.586 for ¹H, −0.758 for ¹⁷O, 1.231 for ¹¹⁵In, 1.344 for ⁶⁹Ga and 0.350 for ⁶⁷Zn, from PySCF's table. An atom's spin is that within its own sphere, so the atoms' spins add up to less than one, and H's small sphere holds only about 37% of a neutral H atom's. The spread is the share of the atoms over which the spin lies, by the participation ratio of their spins' sizes. The pattern's standard deviation is that in field of all the ESR lines together, resolved splittings included, from the couplings of all the cell's In, Ga and H, taken as those isotopes, over all directions, at a g of 2 and in a much greater field. It isn't one line's width, and where one nucleus gives most of it, ESR may see separate lines. In, Ga and Zn count as bonded to O within 2.65, 2.35 and 2.5 Å, and to H within 2.45, 2.2 and 2.25, and H to O within 1.3.", "film's_making": "The film is modelled by 8 cubic, periodic and stoichiometric cells of 174 atoms, with no surface and no hydrogen of their own. A learned potential cooled each from a melt, at 10 K/ps from 1,900 to 700 K, at no pressure. r²SCAN relaxed the cells to zero pressure, though a cube keeps a shear stress of about 1 GPa, and aged them: it put a vacancy (neutral, and +2) or a proton at each O, or a hydride beside each metal atom, relaxed, undid that and relaxed again, and kept any form that was over 0.04 eV lower with no O–O or metal–metal bond. A wider search can still find lower ones. A sputtered or ALD film isn't made so, and its structure may differ.", "known_errors": "Such a form is almost never the stable one, and many sites have none. Of about 2,100, 99% lay over the mean of the two neighbouring charges in HSE06, and a neutral H atom by 1.7 to 3.2 eV. In eight small radicals in r²SCAN, each element's largest principal values were on average within 3% of those of PySCF with all electrons. In another, whose spin lies in a p orbital of O, r²SCAN's isotropic part there was 50% too large, and HSE06's 4%. At a Zn with spin in its d shell, the core's term that is left out can exceed the isotropic coupling. In six defects' cells in r²SCAN, four k-points moved the largest isotropic coupling by at most 3%, though in three the gap closed, so a larger cell, which wasn't tried, might not hold the electron so. LAK's and HSE06's values are at r²SCAN's structure, and would differ at their own. No second code has repeated a film.", "lab_check": "Against the largest principal values at ten nuclei, of interstitial Zn in ZnSe, H in CaF₂, muonium in MgO and the radicals ZnH, GaO and InO, HSE06's median miss was 5%, with eight within 30%, which passes our bars of 15% and three quarters. r²SCAN's was 5%, and LAK's 6%. But the only Ga and In among them, in GaO and InO, were 46 and 68% too small in HSE06, 30 and 44% in r²SCAN, and 10 and 12% in LAK. We found no measured coupling of a vacancy, or in a film.", "series": "Hyperfine couplings: oxygen vacancies in amorphous In–Ga–Zn oxide (In:Ga:Zn = 2:3:1)", "cell": {"name": "cell 3, site 137", "atoms_with_no_defect": "In24 Ga36 Zn12 O102", "side_Å": 12.95, "film's_density_g/cm³": 5.81}, "charge": "+1", "metals_about_the_vacant_site_in_the_perfect_film": "InGaZn2", "atoms_within_4_Å_of_the_defect_or_described_below,_by_their_numbers_in_this_cell,_xyz_in_Å": "the vacant site: 0.00 0.00 0.00; Zn 69: -1.15 1.43 0.40; Zn 65: 1.40 1.23 0.29; O 170: -0.82 -1.79 -0.27; Ga 36: -0.01 -1.50 1.35; In 14: -0.47 -1.10 -2.09; O 123: -2.27 0.26 1.46; O 122: 1.68 -2.00 1.00; O 109: 0.30 -0.51 2.96; O 113: 3.04 0.52 -0.18; O 117: 0.98 3.05 -0.29; O 97: -1.93 2.31 -1.18; In 21: -2.83 -1.61 0.40; O 132: 1.77 -1.70 -2.22; O 128: 1.54 1.99 2.20; O 152: -2.93 -0.59 -1.57; O 164: -0.63 0.46 -3.31; O 104: -1.63 -2.18 2.12; O 95: -1.38 3.08 1.38; In 11: 3.42 -1.50 -0.06; Ga 30: -3.40 1.24 -1.45; In 0: -4.27 0.97 1.83; In 1: -1.90 4.32 -0.29", "about_this_form": ["This form is a minimum in r²SCAN, but not in HSE06. Relaxing it in HSE06 in our DFT code led to another structure, with a move of 2.0 Å and a formation energy about 1.0 eV lower. All values here, HSE06's included, are at r²SCAN's structure."], "electrons": "one more than O²⁻, OH⁻, H⁻ and H₂ need", "spin's_spread": {"r²SCAN": 0.052, "LAK": 0.05, "HSE06": 0.046}, "atom_with_the_most_spin_in_its_sphere": {"r²SCAN": "Zn 65", "LAK": "Zn 65", "HSE06": "Zn 65"}, "nuclei,_which_are_any_H_and_the_atoms_with_the_most_spin_or_contact_density": [{"nucleus": "⁶⁷Zn of atom 65", "neighbours": "O at 1.85, 1.96 and 2.06 Å; nearest metal Zn at 2.57 Å", "from_the_defect_Å": 1.89, "in_the_perfect_film": "O at 1.86, 1.95, 1.98 and 2.08 Å; nearest metal Zn at 2.85 Å", "moved_from_there_Å": 0.17, "spin_in_s,_p_and_d": {"r²SCAN": "0.059 0.064 0.007", "LAK": "0.062 0.068 0.004", "HSE06": "0.063 0.066 0.007"}, "isotropic_coupling_MHz": {"r²SCAN": 264, "LAK": 266, "HSE06": 273}, "principal_values_MHz": {"r²SCAN": [251, 255, 288], "LAK": [252, 255, 290], "HSE06": [260, 263, 297]}}, {"nucleus": "⁶⁷Zn of atom 69", "neighbours": "O at 1.94, 1.94 and 1.96 Å; nearest metal Zn at 2.57 Å", "from_the_defect_Å": 1.88, "in_the_perfect_film": "O at 1.90, 1.94, 1.95 and 1.97 Å; nearest metal Ga at 2.85 Å", "moved_from_there_Å": 0.14, "spin_in_s,_p_and_d": {"r²SCAN": "0.051 0.058 0.011", "LAK": "0.053 0.061 0.008", "HSE06": "0.055 0.060 0.009"}, "isotropic_coupling_MHz": {"r²SCAN": 230, "LAK": 228, "HSE06": 240}, "principal_values_MHz": {"r²SCAN": [217, 221, 251], "LAK": [215, 219, 251], "HSE06": [227, 231, 261]}}, {"nucleus": "¹⁷O of atom 170", "neighbours_(and_how_many_O_each_metal_has)": "Ga at 1.83 Å (4 O), In at 1.98 Å (5 O), In at 2.13 Å (6 O)", "from_the_defect_Å": 1.99, "in_the_perfect_film": "Ga at 1.96 Å (4 O), Ga at 2.02 Å (5 O), In at 2.19 Å (6 O), In at 2.35 Å (6 O)", "moved_from_there_Å": 0.79, "spin_in_s,_p_and_d": {"r²SCAN": "0.003 0.049 0.000", "LAK": "0.003 0.052 0.000", "HSE06": "0.004 0.046 0.000"}, "isotropic_coupling_MHz": {"r²SCAN": -29.0, "LAK": -30.3, "HSE06": -29.8}, "principal_values_MHz": {"r²SCAN": [-19.1, -19.3, -48.6], "LAK": [-20.5, -20.9, -49.5], "HSE06": [-19.9, -20.3, -49.2]}}, {"nucleus": "¹⁷O of atom 117", "neighbours_(and_how_many_O_each_metal_has)": "Ga at 1.83 Å (4 O), Zn at 1.96 Å (3 O), In at 2.08 Å (6 O)", "from_the_defect_Å": 3.22, "in_the_perfect_film": "Ga at 1.83 Å (4 O), Zn at 1.95 Å (4 O), In at 2.09 Å (6 O)", "moved_from_there_Å": 0.08, "spin_in_s,_p_and_d": {"r²SCAN": "0.006 0.045 0.000", "LAK": "0.006 0.045 0.000", "HSE06": "0.007 0.042 0.000"}, "isotropic_coupling_MHz": {"r²SCAN": -57.1, "LAK": -58.2, "HSE06": -57.0}, "principal_values_MHz": {"r²SCAN": [-48.1, -48.2, -74.8], "LAK": [-49.7, -49.8, -75.0], "HSE06": [-48.3, -48.4, -74.2]}}, {"nucleus": "¹¹⁵In of atom 0", "neighbours": "O at 2.10, 2.11, 2.13, 2.15, 2.26 and 2.29 Å; nearest metal Zn at 2.81 Å", "from_the_defect_Å": 4.74, "in_the_perfect_film": "O at 2.11, 2.12, 2.12, 2.14, 2.25 and 2.29 Å; nearest metal Zn at 2.79 Å", "moved_from_there_Å": 0.08, "spin_in_s,_p_and_d": {"r²SCAN": "0.002 0.001 0.001", "LAK": "0.002 0.001 0.001", "HSE06": "0.002 0.001 0.001"}, "isotropic_coupling_MHz": {"r²SCAN": 62.6, "LAK": 51.2, "HSE06": 52.9}, "principal_values_MHz": {"r²SCAN": [60.5, 60.8, 66.6], "LAK": [49.0, 49.3, 55.3], "HSE06": [50.8, 51.0, 56.9]}}, {"nucleus": "¹¹⁵In of atom 1", "neighbours": "O at 2.04, 2.11, 2.14, 2.20 and 2.25 Å; nearest metal Zn at 3.06 Å", "from_the_defect_Å": 4.73, "in_the_perfect_film": "O at 2.05, 2.11, 2.11, 2.13 and 2.23 Å; nearest metal Zn at 3.03 Å", "moved_from_there_Å": 0.11, "spin_in_s,_p_and_d": {"r²SCAN": "0.002 0.000 0.000", "LAK": "0.002 0.000 0.000", "HSE06": "0.002 0.000 0.000"}, "isotropic_coupling_MHz": {"r²SCAN": 58.2, "LAK": 42.3, "HSE06": 48.7}, "principal_values_MHz": {"r²SCAN": [57.8, 58.0, 58.9], "LAK": [41.9, 42.1, 43.0], "HSE06": [48.2, 48.4, 49.5]}}], "ESR_pattern's_standard_deviation_mT": {"whole": {"r²SCAN": 11.5, "LAK": 9.0, "HSE06": 9.3}, "without_the_nucleus_that_adds_most": {"r²SCAN": 9.5, "LAK": 7.3, "HSE06": 7.5}}, "run_times": ["r²SCAN single point with spin, and hyperfine couplings, in VASP (173 atoms): 2,754 s on 16 vCPUs (AMD EPYC).", "LAK single point with spin, and hyperfine couplings, in VASP (173 atoms): 2,366 s on 16 vCPUs (Intel Xeon).", "HSE06 single point with spin, and hyperfine couplings, in VASP (173 atoms): 3,459 s on 32 vCPUs (Intel Xeon)."]}